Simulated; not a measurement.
{"formula": "TlSc2F7", "space_group": "Cmmm", "property": "spin–orbit splittings at the band edges", "method": {"name": "r²SCAN with spin–orbit coupling", "program": "dft", "known_error": "In our tests on 11 semiconductors with no atom heavier than tellurium, r²SCAN's split-off energies were typically 5% under the measured ones (in Carrier and Wei, arXiv:cond-mat/0403409), while its gaps are usually too narrow, and its spin splittings have had only one test against measurement (Sakano et al., arXiv:1205.3005)."}, "notes": ["The bands, and so the gap, were made self-consistent with spin–orbit coupling, with no atom moved.", "The crystal has an inversion, which with time reversal keeps every level twofold, so no band's spins are split.", "Coordinates of k are in the reciprocal axes of the conventional cell.", "The remaining notes are on the crystal's structure and ground state.", "The gap of a halide in r²SCAN is typically 25 to 35% too narrow, by our tests."], "structure": {"cell": {"a": 6.532, "b": 10.792, "c": 4.068}, "sites": [["Tl", "2a", 0, 0, 0], ["Sc", "4j", 0, 0.3088, 0.5], ["F", "2c", 0.5, 0, 0.5], ["F", "4i", 0, 0.302, 0], ["F", "8q", 0.1895, 0.1475, 0.5]], "relaxed_in": "r²SCAN", "starting_structure": "a calculated one, made by putting other elements into a structure from the Materials Project or the Crystallography Open Database and relaxing it with the learned potential PET-OMat"}, "values": {"r²SCAN_gap_without_the_coupling_eV": 5.05, "r²SCAN_gap_with_the_coupling_eV": 5.05, "valence_top_at": "zone-boundary point k = (0, 1, 0.5)", "conduction_bottom_at": "zone-boundary point k = (0, 1, 0)", "valence_spin_splitting_meV": 0, "valence_spin_splitting_coefficient_α_eV_Å": 0, "conduction_spin_splitting_meV": 0, "conduction_spin_splitting_coefficient_α_eV_Å": 0}, "ground_state": {"method": "r²SCAN", "program": "dft", "energy_above_hull_meV_per_atom": 0, "magnetic_order": "none"}, "notes_on_the_results": {"notes": ["Without the coupling, neither edge is a threefold level that lies clear of the other bands, so no split-off energy is given."]}, "run_times": {"this_property": ["r²SCAN+SOC single point with band energies (10 atoms, 72 k-points, with a search for the band edges over many further k-points): 10 s on 16 vCPUs (Intel Xeon)."]}}